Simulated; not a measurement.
{"formula": "Sr2Ag4InSn3", "space_group": "P-4m2", "property": "optical response and colour of a metal", "method": {"name": "r²SCAN", "program": "dft", "known_error": "In our tests on 21 metals, its reflectance near 633 nm missed the measured one by 4 percentage points in the median, but by 19 to 28 in copper, TiN and AuAl₂, and in an earlier test by 38 in VN."}, "notes": ["The spectrum is that of independent particles, without local fields or spin–orbit coupling. The free electrons' damping isn't calculated, but taken as 0.1 eV. The transitions between bands are smeared by 0.1 eV, and their lifetimes, which would smooth peaks and dips, are left out.", "A reflectance is a flat surface's at normal incidence, and the colour is that of its mirror reflection in daylight. They and ε are means over polarisations. The film is free-standing and has that mean ε, and the sunlight is AM1.5G. The sphere is far smaller than the wavelength, and a value for a range is a mean over photon energy. The dip is the lowest clear local minimum from 390 to 750 nm, and its place is only rough.", "r²SCAN puts the filled d bands of Ag too high, so any transitions from them begin too low, in a true metal by some tenths of an eV.", "The lowest plasmon is taken as the first energy at which ε₁ rises through zero with an ε₂ under 2, or under 5 if that zero is sharp. The strongest peak of energy loss can lie far higher. Over 8 eV ε₁ often grazes zero, so the plasmon can be many eV wide, and another zero could have counted. Its energy hasn't been tested against measurement."], "values": {"unscreened_plasma_energy_of_free_electrons_eV": 5.09, "least_unscreened_plasma_energy_over_polarisations_eV": 4.48, "polarisation_of_plasmon_and_onset": "across c", "lowest_plasmon_eV": 11.06, "interband_onset_eV": null, "reflectance_percent": {"450 nm": 39, "550 nm": 49, "633 nm": 64, "650 nm": 66}, "permittivity_at_633_nm": {"ε1": -7.7, "ε2": 8.2}, "dip_in_reflectance": {"wavelength_nm": 500, "reflectance_percent": 36}, "interband_ε2": {"0.5 eV": 59, "0.75 eV": 35, "1 eV": 21, "1.25 eV": 19, "1.5 eV": 17, "2 eV": 7.6, "3 eV": 10, "5 eV": 4.8}, "plasmonic_quality_−ε1/ε2_at_633_nm": 0.95, "colour_CIELAB": {"L*": 76, "a*": 11, "b*": 12, "C*": 16}, "sunlight_absorbed_by_an_opaque_piece_percent": 36, "daylight_through_a_10_nm_film_percent": 48, "width_of_hyperbolic_range_eV": 0.0, "absorption_of_a_small_sphere_in_water_um2_per_um3": {"400 to 700 nm": 27, "700 to 1350 nm": 5.6}, "mean_interband_ε2_from_800_to_2500_nm": 28}, "structure": {"cell": {"a": 4.635, "c": 11.8}, "sites": [["Sr", "2g", 0, 0.5, 0.2425], ["Ag", "1a", 0, 0, 0], ["Ag", "1b", 0.5, 0.5, 0], ["Ag", "2g", 0, 0.5, 0.639], ["In", "1c", 0.5, 0.5, 0.5], ["Sn", "1d", 0, 0, 0.5], ["Sn", "2g", 0, 0.5, 0.8686]], "relaxed_in": "r²SCAN", "starting_structure": "a calculated one from the Alexandria database"}, "ground_state": {"method": "r²SCAN", "program": "dft", "energy_above_hull_meV_per_atom": 17, "magnetic_order": "none"}, "notes_on_the_results": {"notes": ["The free electrons' plasma energy is 5.09 eV (5.4 across c and 4.5 along c). The plasmon is given for light polarised across c, where the crystal conducts best. That polarisation's ε₁ first rises through zero at 2.55 eV, but with an ε₂ of 8.2 that is too damped to count as a plasmon. The lowest zero that is sharp, or has little loss, is the plasmon at 11.06 eV.", "Up to 8 eV, the mean ε₂ of the transitions between bands has a local peak of 10 at 3.2 eV. For light polarised across c, the ε₂ of the transitions between bands is already over 1 at 0.3 eV, the lowest energy that is looked at, so no onset is given. A clear window, in which it stays under 1 just above the plasmon, is looked for only where the plasmon lies under 5 eV.", "At 633 nm, depending on the polarisation, it reflects 66% across c and 59% along c, a contrast of 7 points.", "Between 0.5 and 5 eV, a small sphere of it in water absorbs with its most prominent peak at 2.33 eV, where its cross-section for each volume is 35 μm² per μm³ and ε is −3.3 + 7.2i for the polarisation that absorbs most. By 5 eV that cross-section has risen further, to 101. The sphere's plasmon needs ε₁ near −3.5 and a small ε₂.", "From 2.98 eV to 3.59 eV, ε₁ is negative for one polarisation and positive for another, and that is the widest of several such stretches. But to count as hyperbolic it has to be larger in size than ε₂ in both, and no such range is 0.05 eV wide. Within that stretch it comes nearest at 3.24 eV, where ε is −1.8 + 11i across c and 1.6 + 9.8i along c."]}, "run_times": {"this_property": ["r²SCAN single point with independent-particle optics (10 atoms, 256 k-points, 128-point k-mesh for the optics, 159 bands, k·p interpolation between the k-points): 2.2 min on 4 vCPUs (AMD EPYC)."]}}